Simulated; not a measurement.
{"formula": "Ca3Ag3In8", "space_group": "Immm", "property": "Bader charges", "method": {"name": "r²SCAN, with Bader's analysis of the density", "program": "our DFT code", "known_error": "In our tests on over 100 crystals, our DFT code's and VASP's mean charges of an element differed by 0.01 e in the median, and by about 0.3 e at most, in perchlorates, where our DFT code's match a calculation with all the electrons."}, "notes": ["Sites are numbered by element in the order of the structure's list, and are given only where an element's atoms differ by 0.05 e or more.", "A Bader charge is not an oxidation state: in a salt it's usually smaller, and in an alloy it also counts how the atoms share the space.", "Our own script averages the atoms' charges, and gives any maximum of the density on a bond between two like atoms of a non-metal or metalloid to those atoms.", "Electrons between the atoms, as in an electride, count as an atom's unless the density has a maximum there."], "structure": {"cell": {"a": 4.698, "b": 10.774, "c": 13.452}, "sites": [["Ca", "2a", 0, 0, 0], ["Ca", "4i", 0, 0, 0.2988], ["Ag", "2d", 0.5, 0, 0.5], ["Ag", "4h", 0, 0.1669, 0.5], ["In", "8l", 0, 0.2914, 0.1327], ["In", "8l", 0, 0.3662, 0.3493]], "relaxed_in": "r²SCAN", "starting_structure": "a calculated one from the Alexandria database"}, "values": {"mean_charges_e": {"Ca": 1.38, "Ag": -0.43, "In": -0.36}, "charges_of_unlike_sites_e": {"In1": -0.21, "In2": -0.5}, "mean_basin_volumes_Å3": {"Ca": 15.5, "Ag": 22.4, "In": 28.3}}, "ground_state": {"method": "r²SCAN", "program": "our DFT code", "energy_above_hull_meV_per_atom": 18, "magnetic_order": "none"}, "run_times": {"this_property": ["Our DFT code, r²SCAN single point with Bader charges (14 atoms, 288 k-points): 18 s on 16 vCPUs (AMD EPYC)."]}}